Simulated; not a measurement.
{"material": "amorphous Ni₅₄Ti₂₇Hf₁₉", "nominal_atomic_percent": {"Hf": 19.0, "Ni": 54.0, "Ti": 27.0}, "how_its_cells_were_made": "The learned potential PET-MAD-S 1.6 cooled 6 melts of about 100 atoms (starting temperature 1900 to 2100 K) at 15 to 16 K/ps, with its pressure corrected to DFT's, to 45% of their starting temperature, and then to 300 K in a few ps. VASP, in r²SCAN at one k-point, without spin, then relaxed each glass's atoms and volume at 0 K. So fast a quench leaves more disorder than a real glass has, and the composition may really crystallise or unmix.", "cell": "Number 4 of 6. One cell's values scatter about the glass's.", "atoms_in_the_cell": {"Hf": 19, "Ni": 54, "Ti": 27}, "structure": {"method": "A learned potential's quench, relaxed in r²SCAN by VASP.", "cubic_cell_side_angstrom": 11.236, "positions_angstrom": {"Hf": [[4.95, 6.35, 0.17], [6.7, 3.89, 0.6], [5.45, 9.2, 4.15], [8.93, 1.76, 10.97], [6.26, 3.44, 3.99], [6.15, 0.57, 11.08], [2.27, 7.94, 0.75], [9.07, 10.22, 1.43], [2.3, 4.55, 0.83], [9.41, 10.23, 9.51], [8.6, 5.36, 3.06], [6.0, 11.11, 6.37], [3.28, 2.54, 3.52], [0.24, 8.29, 5.89], [8.2, 8.59, 5.88], [4.66, 1.7, 8.58], [6.87, 8.79, 10.97], [9.45, 5.07, 10.99], [1.3, 0.31, 3.41]], "Ni": [[9.19, 3.32, 1.68], [4.28, 4.79, 4.51], [4.34, 9.65, 0.07], [9.26, 7.81, 10.42], [5.68, 0.85, 3.85], [6.11, 6.06, 2.63], [2.61, 9.11, 3.55], [4.94, 8.3, 1.88], [4.27, 6.55, 6.11], [2.08, 6.75, 5.14], [0.14, 3.21, 0.02], [7.73, 6.63, 0.87], [2.05, 4.83, 3.38], [3.12, 3.78, 8.24], [10.72, 1.26, 5.62], [3.33, 11.05, 7.34], [1.45, 10.5, 5.67], [7.73, 10.62, 4.1], [9.58, 3.26, 4.15], [0.28, 6.0, 6.87], [3.29, 8.11, 9.6], [0.6, 6.15, 10.86], [10.01, 3.52, 9.07], [3.04, 5.57, 9.82], [9.26, 6.3, 5.61], [7.84, 4.35, 5.85], [5.77, 8.4, 6.63], [9.92, 1.05, 2.96], [0.79, 3.02, 4.82], [0.26, 9.33, 2.54], [6.91, 2.47, 9.51], [11.18, 5.21, 1.85], [3.62, 11.17, 4.75], [7.1, 0.09, 8.69], [7.32, 6.48, 7.25], [6.78, 2.35, 6.99], [6.45, 10.36, 1.99], [7.27, 6.39, 9.77], [4.57, 2.19, 5.82], [8.98, 10.84, 6.66], [4.19, 3.16, 10.91], [11.03, 1.31, 9.48], [5.06, 2.07, 1.69], [0.67, 2.59, 7.57], [1.99, 10.41, 1.13], [3.61, 0.7, 10.9], [7.4, 8.68, 8.47], [0.01, 9.29, 0.04], [2.25, 1.81, 1.24], [5.34, 4.56, 9.36], [1.88, 9.21, 7.81], [1.14, 7.16, 2.92], [4.48, 4.43, 2.02], [9.85, 7.92, 3.78]], "Ti": [[6.48, 6.35, 4.99], [5.25, 6.94, 8.48], [9.49, 6.5, 8.21], [11.22, 5.57, 4.34], [10.27, 7.42, 1.41], [1.95, 2.27, 9.87], [9.06, 1.63, 7.93], [2.26, 1.56, 6.2], [10.07, 10.4, 4.43], [2.46, 6.76, 7.73], [0.13, 0.59, 0.59], [0.39, 7.97, 9.33], [4.03, 11.04, 2.19], [2.03, 10.47, 9.84], [7.63, 8.08, 2.84], [7.72, 4.33, 8.43], [3.7, 6.71, 3.2], [7.57, 1.47, 2.33], [0.3, 2.94, 2.52], [4.87, 9.87, 8.89], [5.26, 4.36, 6.84], [0.77, 4.74, 8.9], [10.19, 3.92, 6.5], [8.28, 1.61, 5.18], [3.44, 8.93, 6.03], [2.27, 4.43, 6.03], [0.17, 11.12, 7.54]]}}, "density": {"method": "The volume that VASP's r²SCAN gave after the learned potential's quench.", "known_error": "Against 31 measured amorphous metals it was 3% high on average, and its root-mean-square error in a change was 9%.", "g_per_cm3": 9.19}, "resistivity": {"method": "Calculated by the Kubo–Greenwood formula, in r²SCAN without spin, by our plane-wave PAW DFT code, at 500 eV on a shifted 3×3×3 mesh. The formula's delta function is broadened to a half-width of 0.1 eV at 1/e of its height. The conductivity is averaged over the axes. The structure is VASP's relaxed one, with no thermal motion, so the temperature enters only by the Fermi function. Spin–orbit coupling, localisation beyond the cell, and a real sample's impurities, voids and surfaces are left out.", "known_error": "It narrowly missed our bar on 93 measured amorphous metals with under 40% of Mn, Fe and Co. It was about 10% low on average, and the root-mean-square error of the logarithm was 26% (32% among films), against 53% for one constant. By a split made afterwards, the 71 that are based on transition metals give 21% against 28%, with 83% of clearly different pairs in the right order, where our bar is 85%. All ten that measure over 300 µΩ cm came out at 0.4 to 0.7 of that. Only one of the 93 held nitrogen, and none was a boride or phosphide of an early transition metal.", "at_300_k_microohm_cm": 187.0, "at_other_broadenings_microohm_cm": {"0.05 eV": 192.0, "0.2 eV": 185.0, "0.4 eV": 187.0}, "notes_on_the_results": {"cautions": ["Among the checked alloys that were calculated at 100 to 200 µΩ cm, one constant did as well as this method (22%), so a small difference from another such alloy may not be real."]}}, "density_of_states": {"method": "Our sums over the same levels, in r²SCAN without spin, by our plane-wave PAW DFT code, each broadened by exp(−x²/s²) with s = 0.15 eV, and counting both spins.", "known_error": "It wasn't checked against measurements. A measured Sommerfeld coefficient is larger than the bare one, by the electrons' coupling to vibrations and spins.", "at_the_fermi_level_per_ev_and_atom": 0.82}, "run_times": ["r²SCAN ground state and Kubo–Greenwood sums in our DFT code (100 atoms): 470 s on 16 vCPUs (AMD EPYC)."]}